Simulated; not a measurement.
{"formula": "Cu2GeO4", "space_group": "I4_1/amd", "property": "band gap", "method": {"name": "HSE06, without phonons or spin–orbit coupling", "program": "dft", "known_error": "In our tests on nine magnetic oxides of copper, HSE06's gap was always wider than the measured one, by 1.4 eV on average."}, "notes": ["Whether the gap is direct is judged in the zone of the magnetic cell, which is twice as large as the crystal's primitive cell and folds its bands.", "Excitations within a partly filled d shell can absorb light far below this gap.", "The remaining notes are on the crystal's structure and ground state.", "r²SCAN can choose the wrong magnetic order, or give one to a crystal that really has none."], "structure": {"origin_choice": 2, "cell": {"a": 5.556, "c": 9.809}, "sites": [["Cu", "8c", 0, 0, 0], ["Ge", "4b", 0, 0.25, 0.375], ["O", "16h", 0, 0.0094, 0.73]], "relaxed_in": "r²SCAN", "starting_structure": "a calculated one from the Materials Project"}, "values": {"band_gap_eV": 4.0, "gap_type": "indirect", "least_direct_gap_eV": 4.03, "sizes_of_the_largest_moments_within_atomic_spheres_μB": {"Cu": 0.75, "O": 0.1}}, "measured": ["Measured: ordered moment 0.89 μB (for Cu, 2 K, neutron powder diffraction)."], "ground_state": {"method": "r²SCAN", "program": "dft", "energy_above_hull_meV_per_atom": 42, "band_gap_eV": 1.59, "magnetic_order": "antiferromagnetic"}, "run_times": {"this_property": ["HSE06 single point with band energies (28 atoms, 32 k-points, bands at 4 k-points, spin-polarised): 7.8 min on 16 vCPUs (AMD EPYC)."]}}